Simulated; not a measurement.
{"formula": "KCuBr3", "space_group": "P2_1/c", "property": "relaxed structure and formation energy", "method": {"name": "r²SCAN+U+rVV10 (U = 3 eV on Cu)", "program": "dft", "known_error": "On oxides, oxysalts and halides of mono- and divalent Cu in our tests, each left out of the fit of its elements' energies, it missed measured formation enthalpies by 0.02 eV per atom on average. Its competing phases and elements may have used any of our builds. Put on one zero, their energies agreed within 0.13 meV per atom in nine of ten, but about one magnetic run in fifty ended in another state."}, "notes": ["A learned potential took the relaxation's first steps, and DFT finished it. No distortion of lower symmetry was looked for, except any that an order of spins or orbitals brings, so the crystal may be unstable against one.", "The hull is built from a list of measured and predicted phases of these elements, in the same method. Most of those were relaxed by a learned potential and then loosely by DFT, which in a few left the potential's cell as it was.", "The energies of the metals with a U, and of O₂, F₂ and Cl₂, each have a shift that is fitted to measured formation enthalpies.", "A label such as Br1 counts that element's sites, in the structure's order.", "The formation energy is relative to bcc K, Cu's fitted energy and solid Br₂.", "In our tests on five chlorides and bromides, the gap in r²SCAN with a U was up to 1.5 eV too narrow.", "r²SCAN+U+rVV10 can choose the wrong magnetic order, or give one to a crystal that really has none."], "caution": "Some of these results are doubtful; see the notes after them.", "structure": {"cell": {"a": 4.159, "b": 14.415, "c": 9.139, "beta": 96.36}, "sites": [["K", "4e", 0.2731, 0.1701, 0.0602], ["Cu", "4e", 0.2662, 0.5495, 0.8398], ["Br", "4e", 0.2304, 0.7027, 0.7319], ["Br", "4e", 0.1942, 0.5073, 0.3254], ["Br", "4e", 0.3124, 0.1009, 0.4656]], "relaxed_in": "r²SCAN+U+rVV10 (U = 3 eV on Cu)", "before_relaxation": {"source": "a guess, made by putting other elements into another crystal's structure, and relaxing or resizing it with learned potentials", "space_group": "P2_1/c", "cell": {"a": 4.429, "b": 14.295, "c": 9.393, "beta": 102.03}, "sites": [["K", "4e", 0.2457, 0.1657, 0.0716], ["Cu", "4e", 0.2295, 0.5543, 0.8453], ["Br", "4e", 0.197, 0.7085, 0.7483], ["Br", "4e", 0.2043, 0.5044, 0.3295], ["Br", "4e", 0.3227, 0.0977, 0.4622]]}}, "values": {"formation_energy_eV_per_atom": -1.066, "energy_above_hull_meV_per_atom": 0, "band_gap_eV": 1.01, "gap_is_direct": false, "least_direct_gap_eV": 1.05, "density_g_per_cm3": 4.18, "volume_Å3_per_atom": 27.22, "magnetic_order": "antiferromagnetic", "kind_of_order_is_decided_in_this_method": true, "net_moment_μB_per_formula_unit": 0.0, "dimensions_of_bonding": 3, "is_polar": false, "nearest_neighbours_Å": {"Cu–Br": 2.42, "K–Br": 3.22}, "neighbours": {"K": "9 Br at 3.22 to 3.82 Å", "Cu": "6 Br (4 at 2.42 to 2.47 and 2 at 2.96 to 3.23 Å) [CuBr₆ octahedron, uneven bonds, angles 81 to 100°]", "Br1": "1 Cu at 2.42 Å and 4 K at 3.22 to 3.58 Å", "Br2": "2 Cu at 2.44 and 2.96 Å (100° apart) and 3 K (1 at 3.29, 1 at 3.32 and 1 at 3.33 Å)", "Br3": "3 Cu (1 at 2.45, 1 at 2.47 and 1 at 3.23 Å, the nearest two 95° apart) and 2 K at 3.42 and 3.82 Å"}, "shortest_distances_of_other_pairs_Å": {"Cu–Cu": 3.62}, "lowest_mixture_of_other_formulas": [{"formula": "CuBr2", "space_group": "C2/m", "share_of_atoms": 0.6, "formation_energy_eV_per_atom": -0.451, "structure_is_from": "the Materials Project"}, {"formula": "KBr", "space_group": "Fm-3m", "share_of_atoms": 0.4, "formation_energy_eV_per_atom": -1.979, "structure_is_from": "the Materials Project"}], "energy_above_that_mixture_meV_per_atom": -3}, "notes_on_the_results": {"notes": ["Through its 6 Br, Cu shares edges with 4 Cu. That count leaves out K.", "Another structure of this formula, one built by analogy with a form of CsCuBr₃, in space group C222_1, lies 23 meV per atom above the crystal.", "Occupations of the d shells' natural orbitals, out of 1 for each spin, with U = 3 eV on Cu: Cu, majority 1.00 × 3, 0.99 × 2 and minority 1.00 × 3, 0.99, 0.56.", "The electrons with a U may settle in several states, and this is the lowest that a search found in this cell.", "The band gap is indirect, from the zone-boundary point k = (0, 0, 0.5) to the zone-boundary point k = (0.5, 0, 0). The least direct gap lies at the zone-boundary point k = (0, 0, 0.5). Here k is in the reciprocal axes of the conventional cell."]}, "run_times": {"relaxation_and_ground_state": ["The learned potential PET-MAD, first guess at the structure, which DFT may not use (20 atoms): 22 s on 4 vCPUs (AMD EPYC).", "r²SCAN+U+rVV10 single point, 25 runs (spin-polarised): from 8 s (20 atoms, 24 k-points, light settings) to 57 s (20 atoms, 96 k-points) on 16 vCPUs, summing to 10 min.", "r²SCAN+U+rVV10 single point, 3 runs (20 atoms, light settings): from 27 s (24 k-points) to 41 s (12 k-points, spin-polarised) on 4 vCPUs (Intel Xeon), summing to 1.8 min.", "r²SCAN+U+rVV10 search for the lowest filling of the orbitals, 2 runs (20 atoms, 6 k-points, spin-polarised, light settings): 73 s to 14 min each on 4 vCPUs (Intel Xeon).", "r²SCAN+U+rVV10 relaxation, 3 runs (20 atoms, spin-polarised): from 17 s (16 k-points, 2 steps) to 53 s (36 k-points, 6 steps) on 16 vCPUs (Intel Xeon), summing to 1.9 min.", "r²SCAN+U+rVV10 single point with band energies, 2 runs (20 atoms, 80 k-points, spin-polarised): 81 s (bands at 55 k-points) and 1.9 min (bands at 57 k-points) on 16 vCPUs (Intel Xeon).", "Together these used 5.3 vCPU-hours."]}}